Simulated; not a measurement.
{"formula": "NaUO3", "space_group": "Pnma", "property": "Bader charges", "method": {"name": "r²SCAN+U (U = 1 eV on uranium), with Bader's analysis of the density", "program": "our DFT code", "known_error": "In our tests on over 100 crystals, our DFT code's and VASP's mean charges of an element differed by 0.01 e in the median, and by about 0.3 e at most, in perchlorates, where our DFT code's match a calculation with all the electrons."}, "notes": ["A Bader charge is not an oxidation state: in a salt it's usually smaller, and in an alloy it also counts how the atoms share the space.", "Our own script averages the atoms' charges, and gives any maximum of the density on a bond between two like atoms of a non-metal or metalloid to those atoms.", "The values leave out spin–orbit coupling.", "The remaining notes are on the crystal's structure and ground state.", "The ground state's moments on uranium are the spins alone, without the orbital moments that spin–orbit coupling brings. The real moments on uranium, and their order, may be quite different, or they may vanish.", "In our tests on UO₂, CeO₂ and CeF₃, the gap in r²SCAN+U was about 1 to 3 eV too narrow (against the measured gaps in Chen and Kaltsoyannis, J. Phys. Chem. C 126, 11426, 2022; Lukens et al., Chemical Science, 2023; and Itoh et al., Journal of Luminescence, 2009).", "With spin–orbit coupling a gap in r²SCAN+U is usually too narrow, so it needn't be nearer the real one than the gap without.", "r²SCAN+U can choose the wrong magnetic order, or give one to a crystal that really has none."], "structure": {"cell": {"a": 5.914, "b": 8.281, "c": 5.765}, "sites": [["Na", "4c", 0.0353, 0.25, 0.4933], ["U", "4a", 0, 0, 0], ["O", "4c", 0.4641, 0.25, 0.5998], ["O", "8d", 0.1986, 0.5522, 0.6958]], "relaxed_in": "r²SCAN+U (U = 1 eV on uranium)", "starting_structure": "a measured one from the Crystallography Open Database"}, "values": {"mean_charges_e": {"Na": 0.89, "U": 2.84, "O": -1.24}, "mean_basin_volumes_Å3": {"Na": 8.6, "U": 15.5, "O": 15.5}}, "ground_state": {"method": "r²SCAN+U", "program": "our DFT code", "energy_above_hull_meV_per_atom": 0, "magnetic_order": "antiferromagnetic"}, "run_times": {"this_property": ["Our DFT code, r²SCAN+U single point with Bader charges (20 atoms, 150 k-points, spin-polarised): 54 s on 16 vCPUs (AMD EPYC)."]}}